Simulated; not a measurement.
{"formula": "Li2CN2", "space_group": "I4/mmm", "property": "point defect", "of": {"defect": "Ca on Li's site"}, "method": {"name": "r²SCAN supercell at one k-point, searched from several starting structures in PBEsol, relaxed in VASP, given its energies by single points in our DFT code, corrected for its size, and set against HSE06's band edges", "program": "VASP 6.6.1 for the supercells' structures, with our DFT code for their energies, our DFT code for the band edges and the permittivity, and pydefect 0.10.1 for the correction", "known_error": "Twenty donors' levels were 0.15 eV from measured ones on average, but the seven deeper than 0.1 eV were 0.4 off and the worst 1.4; formation energies were 0.5 eV off for Schottky and Frenkel pairs, nearly all in halides, and a like calculation of neutral oxygen vacancies was 0.8 eV off. All those tests but the oxygen vacancies' had VASP's energies for the supercells, and not our DFT code's. The cells weren't relaxed again in our DFT code, which would usually change the energies only slightly. A capture's relaxation and emission peak are more sensitive to that."}, "notes": ["Charges from +1 to −1 were calculated, in a supercell of 80 atoms whose images lie 10.3 Å apart. There, at one mean-value k-point, away from Γ, VASP relaxed eleven defect structures with PBEsol, and then, with r²SCAN, the best at each charge that the defect held. A relaxation stops, often at its first step in the second functional, once it is predicted to gain under 4 meV more in the first or 8 meV in the second, and that gain is counted. One that runs out of steps may have up to 50 meV left. The size correction (after Kumagai and Oba) uses a static permittivity of 4.0 to 7.0 by axis.", "The remaining notes are on the crystal's structure and ground state.", "The gap in r²SCAN is typically 20 to 30% too narrow, by our tests."], "caution": "Some of these results are doubtful; see the notes after them.", "structure": {"cell": {"a": 3.656, "c": 8.705}, "sites": [["Li", "4d", 0, 0.5, 0.25], ["C", "2a", 0, 0, 0], ["N", "4e", 0, 0, 0.141]], "relaxed_in": "r²SCAN", "starting_structure": "a measured one from the Crystallography Open Database"}, "values": {"host_band_gap_eV": 4.89, "stable_charges": [1, 0, -1], "transition_levels": [{"charges": "+1/0", "above_valence_band_eV": 4.05, "below_conduction_band_eV": 0.84}, {"charges": "0/-1", "above_valence_band_eV": 4.31, "below_conduction_band_eV": 0.58}], "formation_energy_with_fermi_level_at_valence_band_top_eV": {"+1": -1.4, "0": 2.66, "-1": 6.97}, "formation_energy_with_fermi_level_in_mid_gap_eV": 1.05, "growth_for_these_energies": {"favours_the_defect": "most", "chemical_potentials_from_elements_at_0_K_eV": {"Ca": -0.55, "Li": -0.14}, "in_equilibrium_with": ["solid CaCN₂ from the Materials Project", "solid Ca₄(CN₂)N₂ from the Materials Project", "solid LiCaC₂N from our own calculations"]}, "unpaired_electrons": {"+1": 0, "0": 1, "-1": 0}, "capture_of_a_carrier": {"charge_before": 0, "captures": "hole", "zero_phonon_line_eV": 4.05, "relaxation_energy_eV": null, "mean_phonon_energy_meV": null, "huang_rhys_factor": null, "classical_barrier_to_nonradiative_capture_eV": null, "emission_peak_if_radiative_eV": null, "emission_width_at_300_K_eV": null}}, "ground_state": {"method": "r²SCAN", "program": "our DFT code", "energy_above_hull_meV_per_atom": 0, "magnetic_order": "none"}, "notes_on_the_results": {"notes": ["Aligned by the mean electrostatic potential, HSE06's valence-band top lies 0.53 eV below r²SCAN's, and its conduction-band bottom 0.29 eV above r²SCAN's, whose gap is 4.07 eV with the supercell's settings. Unless it is said below, a deep level stays put while those edges move, so its depth changes by that edge's shift.", "The formation energies and levels are from single points in our DFT code with r²SCAN, at the same k-point, on the structures that VASP relaxed: the perfect cell's and the defect's at charges of +1, 0 and −1. The elements' energies are our DFT code's too, as the chemical potentials are. The structures, the spins, the orbitals that decide which states count and the relaxation that follows a capture are VASP's. So are r²SCAN's own gap and band edges above, and the energy by which the perfect crystal traps a carrier, which therefore compares only roughly with the energies here.", "At a charge of +1, it has 4 N at 2.28 Å and 2 C at 2.72 Å, where Li had 4 N at 2.06 Å and 2 C at 2.84 Å, and lies 0.5 Å off the site. At a charge of 0, with one unpaired electron and 58% of the atoms' spin on one Ca and two N, it has 4 N at 2.30 to 2.39 Å, 2 C at 2.71 Å and 4 Li at 2.76 to 2.80 Å, where Li had 4 N at 2.06 Å, 4 Li at 2.59 Å and 2 C at 2.84 Å, and lies 0.5 Å off the site. At a charge of −1, it has 4 N at 2.24 to 2.36 Å and 1 C at 2.40 Å, where Li had 4 N at 2.06 Å, and lies 0.4 Å off the site.", "At a charge of 0 the defect can capture a hole from the valence-band top, which frees 4.05 eV. The energy that the atoms then give to phonons is too sensitive to the small forces that were left on the initial structure, so it isn't given, and nor is what follows from it. Any error in HSE06's gap passes into these energies. The hole is taken from its band's edge, though by this method it first traps itself in this crystal, by 0.26 eV, which would lower the zero-phonon line by as much.", "N₂ is taken as no richer than at 1000 K and 1 bar, and all else is at 0 K. With the Fermi level less than 1.40 eV above the valence-band top its energy is below zero, so it would form until it had pushed the Fermi level back.", "Only the nearest neighbours are listed, so longer bonds may be left out. HSE06 often makes so wide a gap too narrow, by a few tenths of an eV or, in the widest, by over 2 eV, so levels may lie further from one edge or both than is given, and one just inside the true gap may be missed. The edges' error also passes into the formation energies of charged states, and of those with a shallow or localised carrier.", "The remaining notes are on the crystal's structure and ground state.", "Learned potentials relaxed some other structures of this formula and put them higher, and DFT didn't calculate them, so one may still be lower."]}, "run_times": {"this_property": ["Our DFT code, r²SCAN single point (5 atoms, 147 k-points): 4 s on 4 vCPUs (AMD EPYC).", "Our DFT code, HSE06 single point with band energies (5 atoms, 75 k-points, bands at 1 k-point): 4 s on 16 vCPUs (AMD EPYC).", "Our DFT code, r²SCAN single point with band energies (5 atoms, 432 k-points, bands at 4 k-points): 5 s on 4 vCPUs (AMD EPYC).", "Our DFT code, r²SCAN DFPT Γ-point phonons, permittivity and Born charges with their ground state (5 atoms, 147 k-points, further k-points of its own for the field's response): 12 s on 4 vCPUs (AMD EPYC).", "pydefect, finite-size charge corrections, 11 runs: 2 to 4 s each on 4 vCPUs (AMD EPYC), summing to 31 s.", "Our DFT code, r²SCAN single point, 4 runs (80 atoms, 1 k-point): from 31 s (charged cell) to 59 s (spin-polarised) on 4 vCPUs (Intel Xeon), summing to 2.6 min.", "Its runs, timed or not, include those on the perfect crystal, and any on an element, but not those behind its hull of competing phases."]}}